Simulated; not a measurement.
{"formula": "CuAlSnS4", "space_group": "Imma", "property": "orbital make-up of the electronic states", "method": {"name": "r²SCAN, with Löwdin's projections of the states", "program": "our DFT code", "known_error": "In our tests on 61 crystals, our DFT code and VASP agreed within 0.05 eV on a centre and 1 point on a share nine times in ten, but another choice of orbitals often changes a share by 10 to 60% of itself, and typically moves a centre by 0.1 eV, or by 0.3 for an early metal's d and 0.7 for a metal's p."}, "notes": ["Our DFT code projects the states on free atoms' orbitals, made orthogonal by Löwdin's method, and our own script averages over energy, so counts and shares are approximate.", "A shell's centre is the mean energy of the middle 80% of its filled states, over all its element's atoms, and its marks are the means around their 10% and 90% points. Its count includes its share of the bonds, so a formally empty shell has one too.", "Energies are from the valence-band top, and states are counted down to −12 eV, or −17 for Al 3p, Sn 5s, Sn 5p and S 3p. A shell may have gaps between its marks, so its centre is a mean and needn't be a level. Weight in a distant band can pull a mark far out, and the centre too.", "The shares of the highest filled and the lowest empty state are means over any states that are degenerate with them. Those within 0.3 eV can differ, since a flatter band nearby can outweigh that state.", "The rest of the states lies in shells that aren't named, such as most elements' outer s, or in no orbital, as between the atoms. Most metals' empty p shells aren't projected on, so their neighbours' counts and shares take in part of that weight.", "These states are calculated without spin–orbit coupling, which would split Sn 5p.", "The remaining notes are on the crystal's structure and ground state.", "r²SCAN puts Cu's and Ag's filled d levels too high, so such a compound's gap is typically 0.6 to 1.1 eV too narrow, and can close."], "structure": {"cell": {"a": 7.151, "b": 7.288, "c": 10.189}, "sites": [["Cu", "4e", 0, 0.25, 0.6333], ["Al", "4c", 0.25, 0.25, 0.25], ["Sn", "4a", 0, 0, 0], ["S", "8h", 0, 0.0212, 0.2492], ["S", "8i", 0.2493, 0.25, 0.4903]], "relaxed_in": "r²SCAN", "starting_structure": "a calculated one from the Materials Project"}, "values": {"filled_shells": {"Cu 3d": {"electrons_per_atom": 9.7, "centre_eV": -1.43, "lower_mark_eV": -3.2, "upper_mark_eV": -0.4}, "Al 3p": {"electrons_per_atom": 1.7, "centre_eV": null, "lower_mark_eV": null, "upper_mark_eV": -2.2}, "Sn 5s": {"electrons_per_atom": 1.2, "centre_eV": -8.29, "lower_mark_eV": -14.4, "upper_mark_eV": -4.1}, "Sn 5p": {"electrons_per_atom": 2.0, "centre_eV": null, "lower_mark_eV": null, "upper_mark_eV": -2.3}, "S 3p": {"electrons_per_atom": 4.7, "centre_eV": -3.34, "lower_mark_eV": -6.2, "upper_mark_eV": -0.9}}, "shares_within_0.3_eV_of_the_valence_band_top_percent": {"Cu 3d": 48, "S 3p": 47, "Sn 5p": 1, "Al 3p": 1, "the rest": 4}, "shares_within_0.3_eV_of_the_conduction_band_bottom_percent": {"S 3p": 45, "Sn 5s": 30, "Cu 3d": 13, "Sn 5p": 1, "the rest": 10}, "shares_of_the_highest_filled_state_percent": {"S 3p": 51, "Cu 3d": 45, "Al 3p": 1, "the rest": 3}, "shares_of_the_lowest_empty_state_percent": {"S 3p": 40, "Sn 5s": 32, "Cu 3d": 13, "the rest": 14}}, "ground_state": {"method": "r²SCAN", "program": "our DFT code", "energy_above_hull_meV_per_atom": 0, "magnetic_order": "none"}, "notes_on_the_results": {"notes": ["Part of Al 3p lies far down, among the s bands, which pull its lower mark down to −13.9 eV, and can pull its centre too, which comes out at −7.39 eV, so neither is given as a value.", "Part of Sn 5p lies far down, among the s bands, which pull its lower mark down to −13.7 eV, and can pull its centre too, which comes out at −6.52 eV, so neither is given as a value."]}, "run_times": {"this_property": ["Our DFT code, r²SCAN single point with density of states (14 atoms, 5×5×5 k-mesh, 10×10×10 k-mesh for the density of states): 23 s on 16 vCPUs (AMD EPYC)."]}}